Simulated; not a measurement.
{"formula": "Y2HfNbN4", "space_group": "P2/m", "property": "relaxed structure and formation energy", "method": {"name": "r²SCAN", "program": "dft", "known_error": "On compounds other than oxides and halides in our tests, it missed measured formation enthalpies by 0.06 eV per atom and volumes by 1.6% on average. Its competing phases and elements may have used any of our builds. Put on one zero, their energies agreed within 0.13 meV per atom in nine of ten, but about one magnetic run in fifty ended in another state."}, "notes": ["A learned potential took the relaxation's first steps, and DFT finished it. No distortion of lower symmetry was looked for, except any that an order of spins or orbitals brings, so the crystal may be unstable against one.", "The values with spin–orbit coupling rest on a further run, with no atom moved. All the others leave it out.", "The hull is built from a list of measured and predicted phases of these elements, in the same method. Most of those were relaxed by a learned potential and then loosely by DFT, which in a few left the potential's cell as it was.", "In our tests the cohesive energies of 22 transition metals missed by 0.4 eV per atom on average, and a compound carries its elements' errors in proportion.", "The states at the Fermi level are averaged over about 0.1 eV.", "A label such as Y1 counts that element's sites, in the structure's order.", "Our list of phases has no other structure of this formula, so none was compared."], "structure": {"cell": {"a": 5.676, "b": 3.268, "c": 5.744, "beta": 109.19}, "sites": [["Y", "1a", 0, 0, 0], ["Y", "1e", 0.5, 0.5, 0], ["Hf", "1f", 0, 0.5, 0.5], ["Nb", "1g", 0.5, 0, 0.5], ["N", "2m", 0.2405, 0, 0.7263], ["N", "2n", 0.2562, 0.5, 0.2728]], "relaxed_in": "r²SCAN", "before_relaxation": {"source": "a calculated one from the Alexandria database", "space_group": "P2/m", "cell": {"a": 5.711, "b": 3.282, "c": 5.774, "beta": 109.22}, "sites": [["Y", "1a", 0, 0, 0], ["Y", "1e", 0.5, 0.5, 0], ["Hf", "1f", 0, 0.5, 0.5], ["Nb", "1g", 0.5, 0, 0.5], ["N", "2m", 0.2387, 0, 0.7264], ["N", "2n", 0.2557, 0.5, 0.2732]]}}, "values": {"formation_energy_eV_per_atom": -1.763, "energy_above_hull_meV_per_atom": 56, "cohesive_energy_eV_per_atom": 6.79, "band_gap_eV": 0.0, "states_at_fermi_level_per_eV_per_atom": 0.32, "unenhanced_sommerfeld_coefficient_mJ_per_K2_per_mol_of_atoms": 0.75, "density_g_per_cm3": 8.34, "volume_Å3_per_atom": 12.58, "magnetic_order": "none", "formation_energy_with_spin_orbit_eV_per_atom": -1.762, "band_gap_with_spin_orbit_eV": 0.0, "states_at_fermi_level_with_spin_orbit_per_eV_per_atom": 0.32, "dimensions_of_bonding": 3, "is_polar": false, "nearest_neighbours_Å": {"Hf–N": 2.25, "Nb–N": 2.26, "Y–N": 2.4}, "neighbours": {"Y1": "6 N at 2.40 Å, 6 Y at 3.27 Å, 4 Hf at 3.30 Å and 2 Nb at 3.31 Å [YN₆ octahedron, angles 86 to 94°]", "Y2": "6 N at 2.41 Å, 6 Y at 3.27 Å, 4 Nb at 3.30 Å and 2 Hf at 3.31 Å [YN₆ octahedron, angles 86 to 94°]", "Hf": "6 N at 2.25 Å, 2 Hf at 3.27 Å, 4 Nb at 3.27 Å and 6 Y (4 at 3.30 and 2 at 3.31 Å) [HfN₆ octahedron, angles 87 to 93°]", "Nb": "6 N at 2.26 Å, 2 Nb at 3.27 Å, 4 Hf at 3.27 Å and 6 Y (4 at 3.30 and 2 at 3.31 Å) [NbN₆ octahedron, angles 87 to 93°]", "N1": "2 Hf at 2.25 Å, 1 Nb at 2.26 Å and 3 Y (1 at 2.40 and 2 at 2.41 Å)", "N2": "1 Hf at 2.25 Å, 2 Nb at 2.26 Å and 3 Y (2 at 2.40 and 1 at 2.41 Å)"}, "lowest_mixture_of_other_formulas": [{"formula": "YHfN2", "space_group": "R-3m", "share_of_atoms": 0.375, "formation_energy_eV_per_atom": -1.979, "structure_is_from": "Alexandria"}, {"formula": "Y5HfN6", "space_group": "C2/m", "share_of_atoms": 0.375, "formation_energy_eV_per_atom": -1.98, "structure_is_from": "Alexandria"}, {"formula": "NbN", "space_group": "P-62m", "share_of_atoms": 0.25, "formation_energy_eV_per_atom": -1.338, "structure_is_by_analogy": true}], "energy_above_that_mixture_meV_per_atom": 56}, "notes_on_the_results": {"notes": ["Through its 6 N, Y1 shares edges with 6 Y, 4 Hf and 2 Nb, and corners with 6 Nb. Through its 6 N, Y2 shares edges with 6 Y, 2 Hf and 4 Nb, and corners with 6 Hf. Through its 6 N, Hf shares edges with 6 Y, 2 Hf and 4 Nb, and corners with 6 Y. Through its 6 N, Nb shares edges with 6 Y, 4 Hf and 2 Nb, and corners with 6 Y.", "The formation energy is relative to hcp Y (ferromagnetic in r²SCAN, unlike the real metal; the moments lower that metal by about 40 meV per Y atom), hcp Hf, bcc Nb and N₂ molecules.", "No lower state came from starting with parallel or opposed spins. The first, coarse run had moments, which died in the relaxation."]}, "run_times": {"relaxation_and_ground_state": ["The learned potential PET-MAD, first guess at the structure, which DFT may not use (8 atoms): 9 s on 4 vCPUs (AMD EPYC).", "r²SCAN single point, 7 runs (8 atoms): from 9 s (96 k-points, spin-polarised) to 19 s (324 k-points, spin-polarised, light settings) on 4 vCPUs (AMD EPYC), summing to 93 s.", "r²SCAN single point, 5 runs: from 9 s (8 atoms, 864 k-points) to 27 s (16 atoms, 162 k-points, spin-polarised, light settings) on 16 vCPUs (AMD EPYC), summing to 78 s.", "r²SCAN relaxation, 3 runs (8 atoms): from 14 s (864 k-points, 4 steps) to 21 s (384 k-points, spin-polarised, 5 steps) on 16 vCPUs (AMD EPYC), summing to 55 s.", "r²SCAN single point with band energies (8 atoms, 420 k-points, bands at 540 k-points): 11 s on 16 vCPUs (AMD EPYC).", "r²SCAN single point with density of states (8 atoms, 225 k-points, 1,800-point k-mesh for the density of states): 9 s on 16 vCPUs (AMD EPYC).", "r²SCAN+SOC single point with density of states (8 atoms, 225 k-points, 1,800-point k-mesh for the density of states): 33 s on 16 vCPUs (AMD EPYC).", "Together these used 56 vCPU-minutes."]}}